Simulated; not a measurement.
{"formula": "K2PdF6", "space_group": "P-3m1", "property": "Seebeck coefficient against doping and temperature", "of": {"carriers": "electrons"}, "method": {"name": "Boltzmann equation at a constant relaxation time, on HSE06's bands with spin–orbit coupling, as our own script fitted them to its levels and r²SCAN's", "program": "The DFT code and BoltzTraP2 26.3.1", "known_error": "In our only tests with gaps over 1 eV in r²SCAN, on three oxides and TiCoSb, whose gaps reach 2.2 eV, it fell short of all 14 measured coefficients, typically by a third."}, "notes": ["BoltzTraP2 interpolated the bands from 95 k-points that symmetry leaves distinct, and misses further points near the edges by about 1 meV.", "Each mass is that of one parabolic band with as many electrons and the same conductivity or Seebeck coefficient.", "While one sign of carrier conducts, the coefficient depends on how the relaxation time changes with energy, and not on its length. The second set of values has scattering in proportion to the density of states, which in doped crystals missed measurements by more, nearly always falling short, and sometimes had the wrong sign.", "Doping only moves the Fermi level in the static crystal's bands, which is crude at 10²¹ per cm³. Phonon drag and polarons are left out, and whether the crystal can be so doped or so heated isn't calculated.", "The remaining notes are on the crystal's structure and ground state.", "In our tests on compounds of Rh, Ir, Pd, Pt or Au with oxygen or a halogen, the gap in r²SCAN was typically 30 to 50% narrower than HSE06's, which may itself be too wide."], "caution": "Some of these results are doubtful; see the notes after them.", "structure": {"cell": {"a": 5.709, "c": 4.616}, "sites": [["K", "2d", "1/3", "2/3", 0.2835], ["Pd", "1a", 0, 0, 0], ["F", "6i", 0.1627, 0.8373, 0.7736]], "relaxed_in": "r²SCAN", "starting_structure": "a calculated one from the Materials Project"}, "values": {"net_doping_per_cm3": [1e+18, 1e+19, 1e+20, 1e+21], "seebeck_coefficient_microvolt_per_K": {"300 K": [-786, -588, -390, -192], "600 K": [-828, -630, -431, -231], "900 K": [-846, -648, -449, -249]}, "seebeck_coefficient_with_scattering_by_density_of_states_microvolt_per_K": {"300 K": [-758, -560, -363, -174], "600 K": [-831, -632, -434, -238], "900 K": [-854, -656, -458, -258]}, "seebeck_coefficient_by_axis_microvolt_per_K": {"a": {"300 K": [-787, -588, -390, -192], "600 K": [-828, -630, -431, -231], "900 K": [-846, -648, -449, -249]}, "c": {"300 K": [-759, -561, -363, -171], "600 K": [-811, -613, -414, -215], "900 K": [-839, -640, -442, -242]}}, "conductivity_over_relaxation_time_1e18_per_ohm_m_s": {"300 K": [0.007, 0.07, 0.7, 6.6], "600 K": [0.0052, 0.052, 0.51, 4.9], "900 K": [0.004, 0.04, 0.4, 3.8]}, "conductivity_over_relaxation_time_by_axis_1e18_per_ohm_m_s": {"a": {"300 K": [0.01, 0.1, 1.0, 9.8], "600 K": [0.0076, 0.076, 0.76, 7.3], "900 K": [0.0059, 0.059, 0.59, 5.7]}, "c": {"300 K": [0.00028, 0.0028, 0.028, 0.24], "600 K": [0.00017, 0.0017, 0.017, 0.16], "900 K": [0.00013, 0.0013, 0.013, 0.12]}}, "fermi_level_above_the_conduction_band_bottom_eV": {"300 K": [-0.18, -0.12, -0.06, 0.0], "600 K": [-0.41, -0.29, -0.17, -0.05], "900 K": [-0.65, -0.47, -0.29, -0.11]}, "conductivity_mass_in_electron_masses": {"300 K": [4.0, 4.0, 4.0, 4.2], "600 K": [5.5, 5.5, 5.5, 5.8], "900 K": [7.0, 7.0, 7.1, 7.4]}, "seebeck_mass_in_electron_masses": {"300 K": [9.7, 9.7, 9.6, 9.0], "600 K": [6.7, 6.7, 6.6, 6.2], "900 K": [5.1, 5.1, 5.1, 4.8]}, "highest_power_factor_over_relaxation_time_1e10_W_per_m_K2_s": {"300 K": 25, "600 K": 26, "900 K": 24}, "doping_at_that_power_factor_per_cm3": {"300 K": 1e+21, "600 K": 1e+21, "900 K": 1e+21}, "seebeck_coefficient_at_that_power_factor_microvolt_per_K": {"300 K": -192, "600 K": -231, "900 K": -249}, "gap_of_these_bands_eV": 4.38}, "ground_state": {"method": "r²SCAN", "program": "dft", "energy_above_hull_meV_per_atom": 0, "magnetic_order": "none"}, "notes_on_the_results": {"notes": ["The bands are r²SCAN's, corrected by a fit to HSE06's own levels at 55 k-points. Near the edges the fit misses a point that is left out of it by about 2 meV, on average.", "The bands have a gap of 4.38 eV, against a gap of 2.59 eV in r²SCAN with spin–orbit coupling.", "Within 0.3 eV of their bottom, the conduction bands have minima at L (3 valleys). Valleys with a barrier of under 15 meV between them count as one.", "The values without an axis are for grains of all orientations side by side. It can conduct under 5% as well along c as it does at best, so the coefficient there is of little use.", "The highest power factor is sought among the dopings of 10¹⁷ to 10²¹ per cm³ that give the coefficient the carriers' own sign, and leave the Fermi level within 0.5 eV of the gap. At 300, 600 and 900 K it is still rising at one of those limits.", "The remaining notes are on the crystal's structure and ground state.", "Learned potentials relaxed some other structures of this formula and put them higher, and DFT didn't calculate them, so one may still be lower."]}, "run_times": {"this_property": ["r²SCAN+SOC single point with band energies, 3 runs (9 atoms, 80 k-points): from 9 s (bands at 51 k-points) to 10 s (bands at 47 k-points) on 16 vCPUs (AMD EPYC), summing to 28 s.", "r²SCAN+SOC single point with band energies (9 atoms, 80 k-points, bands at 10 k-points): 15 s on 4 vCPUs (AMD EPYC).", "Gaussian-process model of a hybrid's correction to the bands, 3 runs: 1 to 2 s each on 4 vCPUs (AMD EPYC), summing to 4 s.", "HSE06+SOC single point with band energies, 2 runs (9 atoms, 36 k-points, light settings): 67 s (bands at 25 k-points) and 68 s (bands at 20 k-points) on 16 vCPUs (AMD EPYC).", "BoltzTraP2, band interpolation and Boltzmann transport (9 atoms, 5 bands, 95 irreducible k-points): 3 s on 4 vCPUs (AMD EPYC).", "BoltzTraP2, band interpolation and search for valleys (9 atoms, 5 bands, 95 irreducible k-points): 2 s on 4 vCPUs (AMD EPYC).", "Together these used 45 vCPU-minutes."]}}